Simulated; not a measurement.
{"series": "Mo(C6H6)* + O* → Mo(cyclo[CCHCHCHCHCH])* + OH* (C6H6 is benzene, C6H6), on the clean faces of conductors", "what_changes": "the face", "about": "These values are gathered from the members' own records, and the series may have further members that aren't given here. A pair of members is compared in the methods that have both. The methods disagree on it if two put it in opposite orders, each by more than any stated margin, and it's otherwise too close to tell if one is within that margin. Signs are counted likewise. A percentage is null where the mean size is within the margin. Agreement between methods doesn't show that they're right.", "quantities": [{"quantity": "the reaction's energy, in eV", "methods_and_checks": ["Plane-wave PAW DFT. rev-vdW-DF2 made the structures and vibrations, from starts that learned potentials proposed, and r²SCAN+rVV10, optB88-vdW and RPBE are single points on those structures. optB88-vdW is close kin to rev-vdW-DF2, so their agreement shows little, and RPBE has no dispersion, so it binds large fragments too weakly. A star marks what is adsorbed. Each fragment is alone in its cell on a clean face, where a film that grows is crowded and rough. Energies are electronic, with no zero-point energy unless they say so. Against 9 binding energies of H, O and small molecules on Ru, Rh and Ir, derived from measurements, the mean absolute error was 0.33 eV (29% of the mean size) in rev-vdW-DF2, 0.49 (43%) in r²SCAN+rVV10, 0.33 (29%) in optB88-vdW and 0.29 (25%) in RPBE. In rev-vdW-DF2, all of them were too strong. RPBE's error is mostly that of NH₃ and two alkanes, which it binds too weakly or not at all. In rev-vdW-DF2, 7 differences between them of over 0.2 eV (0.61 on average) were 25% off, and 100% had the right sign. So rev-vdW-DF2 missed our pass mark (0.2 eV and 25%, with differences under 50% off and 85% right in sign). Trends between faces are barely tested. No measured case had a halogen, a precursor or a large ligand, or was on Mo or a compound. In all 26 whole reactions that were checked against tabulated enthalpies (of metal halides, carbonyls and RuO₄), all four methods put the way from the gaseous precursor to the film too far uphill, by a mean 1.6 to 1.9 eV a molecule (47% to 57% of the mean size). Their spread doesn't show this error, and how it's shared among the steps is unknown."], "members": [{"member": "Mo(110)", "note": "Mo(C6H6)* has a ring that lies on the slab, and holds its Mo by only one carbon, so it's well on the way to splitting. Mo(cyclo[CCHCHCHCHCH])* has a ring that lies on the slab, and holds its Mo by only one carbon, so it's well on the way to splitting.", "rev-vdW-DF2": 0.73, "r²SCAN+rVV10": 0.72, "optB88-vdW": 0.75, "RPBE": 0.74}, {"member": "Mo(111)", "rev-vdW-DF2": 0.46, "r²SCAN+rVV10": 0.38, "optB88-vdW": 0.55, "RPBE": 0.65}, {"member": "Mo(321)", "note": "Mo(C6H6)* has a ring that lies on the slab, and holds its Mo by only one carbon, so it's well on the way to splitting. Mo(cyclo[CCHCHCHCHCH])* has a ring that lies on the slab, and holds its Mo by only one carbon, so it's well on the way to splitting.", "rev-vdW-DF2": 0.41, "r²SCAN+rVV10": 0.4, "optB88-vdW": 0.4, "RPBE": 0.29}], "agreement": {"margin": 0.05, "all methods but RPBE": {"on_each_member's_sign": {"agree": 3, "disagree": 0}, "on_each_pair's_order": {"agree": 2, "disagree": 0, "too_close_to_tell": 1}}, "all methods": {"on_each_member's_sign": {"agree": 3, "disagree": 0}, "on_each_pair's_order": {"agree": 2, "disagree": 0, "too_close_to_tell": 1}}, "r²SCAN+rVV10 against rev-vdW-DF2": {"on_each_member's_sign": {"agree": 3, "disagree": 0}, "on_each_pair's_order": {"agree": 2, "disagree": 0, "too_close_to_tell": 1}, "mean_difference": -0.0333, "mean_absolute_difference_as_percent_of_the_mean_size": 6.2, "mean_absolute_difference_in_changes_between_members_as_percent_of_their_mean_size": 21.9}, "optB88-vdW against rev-vdW-DF2": {"on_each_member's_sign": {"agree": 3, "disagree": 0}, "on_each_pair's_order": {"agree": 2, "disagree": 0, "too_close_to_tell": 1}, "mean_difference": 0.0333, "mean_absolute_difference_as_percent_of_the_mean_size": 7.5, "mean_absolute_difference_in_changes_between_members_as_percent_of_their_mean_size": 31.2}, "RPBE against rev-vdW-DF2": {"on_each_member's_sign": {"agree": 3, "disagree": 0}, "on_each_pair's_order": {"agree": 2, "disagree": 0, "too_close_to_tell": 1}, "mean_difference": 0.0267, "mean_absolute_difference_as_percent_of_the_mean_size": 20.0, "mean_absolute_difference_in_changes_between_members_as_percent_of_their_mean_size": 96.9}}}, {"quantity": "the barrier, as the rise from the reactants to the highest of them, the top and the products, in eV", "methods_and_checks": ["Plane-wave PAW DFT. rev-vdW-DF2 made the structures and vibrations, from starts that learned potentials proposed, and r²SCAN+rVV10, optB88-vdW and RPBE are single points on those structures. optB88-vdW is close kin to rev-vdW-DF2, so their agreement shows little, and RPBE has no dispersion, so it binds large fragments too weakly. A star marks what is adsorbed. Each fragment is alone in its cell on a clean face, where a film that grows is crowded and rough. Energies are electronic, with no zero-point energy unless they say so. Against 15 barriers of small molecules on Ru, Rh, Ir and NiAl, derived from measurements (three are those of functionals that match molecular beams, one of them RPBE), the mean absolute error was 0.41 eV (46% of the mean size) in rev-vdW-DF2, 0.50 (55%) in r²SCAN+rVV10, 0.35 (39%) in optB88-vdW and 0.16 (18%) in RPBE. On average rev-vdW-DF2 put the 7 from the gas 0.56 eV (77%) too low, the 5 splittings on the surface 0.29 eV (31%) too low and the 3 recombinations 0.28 eV (22%) too high. In rev-vdW-DF2, 29 differences between them of over 0.2 eV (0.87 on average) were 58% off, and 86% had the right sign. So rev-vdW-DF2 missed our pass mark (0.2 eV and 25%, with differences under 50% off and 85% right in sign). RPBE met it. Trends between faces are barely tested. No measured case had a halogen, a precursor or a large ligand, or was on Mo or a silicide. In all 26 whole reactions that were checked against tabulated enthalpies (of metal halides, carbonyls and RuO₄), all four methods put the way from the gaseous precursor to the film too far uphill, by a mean 1.6 to 1.9 eV a molecule (47% to 57% of the mean size). Their spread doesn't show this error, and how it's shared among the steps is unknown."], "members": [{"member": "Mo(110)", "note": "Mo(C6H6)* has a ring that lies on the slab, and holds its Mo by only one carbon, so it's well on the way to splitting. Mo(cyclo[CCHCHCHCHCH])* has a ring that lies on the slab, and holds its Mo by only one carbon, so it's well on the way to splitting.", "rev-vdW-DF2": 1.51, "r²SCAN+rVV10": 1.55, "optB88-vdW": 1.59, "RPBE": 1.61}, {"member": "Mo(111)", "rev-vdW-DF2": 1.3, "r²SCAN+rVV10": 1.3, "optB88-vdW": 1.42, "RPBE": 1.6}, {"member": "Mo(321)", "note": "Mo(C6H6)* has a ring that lies on the slab, and holds its Mo by only one carbon, so it's well on the way to splitting. Mo(cyclo[CCHCHCHCHCH])* has a ring that lies on the slab, and holds its Mo by only one carbon, so it's well on the way to splitting. ", "rev-vdW-DF2": 1.52, "r²SCAN+rVV10": 1.67, "optB88-vdW": 1.43, "RPBE": 1.16}], "agreement": {"margin": 0.05, "all methods but RPBE": {"on_each_member's_sign": {"agree": 3, "disagree": 0}, "on_each_pair's_order": {"agree": 1, "disagree": 1, "too_close_to_tell": 1}}, "all methods": {"on_each_member's_sign": {"agree": 3, "disagree": 0}, "on_each_pair's_order": {"agree": 0, "disagree": 2, "too_close_to_tell": 1}}, "r²SCAN+rVV10 against rev-vdW-DF2": {"on_each_member's_sign": {"agree": 3, "disagree": 0}, "on_each_pair's_order": {"agree": 2, "disagree": 0, "too_close_to_tell": 1}, "mean_difference": 0.0633, "mean_absolute_difference_as_percent_of_the_mean_size": 4.4, "mean_absolute_difference_in_changes_between_members_as_percent_of_their_mean_size": 68.2}, "optB88-vdW against rev-vdW-DF2": {"on_each_member's_sign": {"agree": 3, "disagree": 0}, "on_each_pair's_order": {"agree": 1, "disagree": 0, "too_close_to_tell": 2}, "mean_difference": 0.0367, "mean_absolute_difference_as_percent_of_the_mean_size": 6.7, "mean_absolute_difference_in_changes_between_members_as_percent_of_their_mean_size": 95.5}, "RPBE against rev-vdW-DF2": {"on_each_member's_sign": {"agree": 3, "disagree": 0}, "on_each_pair's_order": {"agree": 0, "disagree": 1, "too_close_to_tell": 2}, "mean_difference": 0.0133, "mean_absolute_difference_as_percent_of_the_mean_size": 17.6, "mean_absolute_difference_in_changes_between_members_as_percent_of_their_mean_size": 300.0}}}]}